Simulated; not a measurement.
{"formula": "Y2RuIr3P4", "space_group": "P-4m2", "property": "relaxed structure and formation energy", "method": {"name": "r²SCAN", "program": "dft", "known_error": "On compounds other than oxides and halides in our tests, it missed measured formation enthalpies by 0.06 eV per atom and volumes by 1.6% on average. Its competing phases and elements may have used any of our builds. Put on one zero, their energies agreed within 0.13 meV per atom in nine of ten, but about one magnetic run in fifty ended in another state."}, "notes": ["A learned potential took the relaxation's first steps, and DFT finished it. No distortion of lower symmetry was looked for, except any that an order of spins or orbitals brings, so the crystal may be unstable against one.", "The values with spin–orbit coupling rest on a further run, with no atom moved. All the others leave it out.", "The hull is built from a list of measured and predicted phases of these elements, in the same method. Most of those were relaxed by a learned potential and then loosely by DFT, which in a few left the potential's cell as it was.", "In our tests the cohesive energies of 22 transition metals missed by 0.4 eV per atom on average, and a compound carries its elements' errors in proportion.", "The states at the Fermi level are averaged over about 0.1 eV.", "A label such as Ir1 counts that element's sites, in the structure's order.", "Our list of phases has no other structure of this formula, so none was compared."], "values": {"formation_energy_eV_per_atom": -1.127, "energy_above_hull_meV_per_atom": 21, "cohesive_energy_eV_per_atom": 6.07, "band_gap_eV": 0.0, "states_at_fermi_level_per_eV_per_atom": 0.35, "unenhanced_sommerfeld_coefficient_mJ_per_K2_per_mol_of_atoms": 0.83, "density_g_per_cm3": 10.16, "volume_Å3_per_atom": 16.01, "magnetic_order": "none", "formation_energy_with_spin_orbit_eV_per_atom": -1.119, "band_gap_with_spin_orbit_eV": 0.0, "states_at_fermi_level_with_spin_orbit_per_eV_per_atom": 0.34, "dimensions_of_bonding": 3, "is_polar": false, "nearest_neighbours_Å": {"Ir–P": 2.33, "Ru–P": 2.41, "Y–P": 3.05}, "neighbours": {"Y": "8 P (4 at 3.05 and 4 at 3.16 Å), 7 Ir (4 at 3.15, 2 at 3.20 and 1 at 3.31 Å) and 2 Ru at 3.20 Å [1 more P at 3.69 Å]", "Ru": "4 P at 2.41 Å, 4 Ir at 2.92 Å and 4 Y at 3.20 Å [RuP₄ tetrahedron, angles 106 to 118°]", "Ir1": "4 P at 2.41 Å, 4 Ru at 2.92 Å and 4 Y at 3.20 Å [IrP₄ tetrahedron, angles 106 to 118°]", "Ir2": "5 P (4 at 2.33 and 1 at 2.36 Å) and 5 Y (4 at 3.15 and 1 at 3.31 Å) [distorted IrP₅ square pyramid]", "P1 and P2": "4 Ir at 2.33 Å and 4 Y at 3.05 Å", "P3": "3 Ir (1 at 2.36 and 2 at 2.41 Å), 2 Ru at 2.41 Å and 4 Y at 3.16 Å"}, "shortest_distances_of_other_pairs_Å": {"Ir–Ir": 3.63}, "lowest_mixture_of_other_formulas": [{"formula": "Y4Ir8P7", "space_group": "P2_1/m", "share_of_atoms": 0.658, "formation_energy_eV_per_atom": -1.161, "structure_is_by_analogy": true}, {"formula": "YRu2P2", "space_group": "I4/mmm", "share_of_atoms": 0.25, "formation_energy_eV_per_atom": -1.133, "structure_is_from": "the Materials Project"}, {"formula": "IrP2", "space_group": "P2_1/c", "share_of_atoms": 0.069, "formation_energy_eV_per_atom": -0.829, "structure_is_from": "the Materials Project"}, {"formula": "YP", "space_group": "Fm-3m", "share_of_atoms": 0.023, "formation_energy_eV_per_atom": -1.872, "structure_is_from": "the Materials Project"}], "energy_above_that_mixture_meV_per_atom": 21}, "structure": {"cell": {"a": 4.134, "c": 9.368}, "sites": [["Y", "2g", 0, 0.5, 0.261], ["Ru", "1a", 0, 0, 0], ["Ir", "1b", 0.5, 0.5, 0], ["Ir", "2g", 0, 0.5, 0.6148], ["P", "1c", 0.5, 0.5, 0.5], ["P", "1d", 0, 0, 0.5], ["P", "2g", 0, 0.5, 0.8667]], "relaxed_in": "r²SCAN", "before_relaxation": {"source": "a calculated one from the Alexandria database", "space_group": "P-4m2", "cell": {"a": 4.158, "c": 9.416}, "sites": [["Y", "2g", 0, 0.5, 0.2609], ["Ru", "1a", 0, 0, 0], ["Ir", "1b", 0.5, 0.5, 0], ["Ir", "2g", 0, 0.5, 0.6154], ["P", "1c", 0.5, 0.5, 0.5], ["P", "1d", 0, 0, 0.5], ["P", "2g", 0, 0.5, 0.8663]]}}, "notes_on_the_results": {"notes": ["Through its 8 P, Y shares faces with 4 Y and 5 Ir, edges with 4 Y, 2 Ru and 2 Ir, and corners with 4 Y, 4 Ru and 8 Ir. Through its 4 P, Ru shares edges with 4 Y and 4 Ir, and corners with 8 Y, 4 Ru (Ru–P–Ru 118°) and 4 Ir. Through its 4 P, Ir1 shares edges with 4 Y and 4 Ru, and corners with 8 Y and 8 Ir (Ir–P–Ir 118 to 121°). Through its 5 P, Ir2 shares faces with 5 Y, edges with 4 Ir, and corners with 4 Y, 2 Ru and 6 Ir (Ir–P–Ir 121 to 125°).", "The formation energy is relative to hcp Y (ferromagnetic in r²SCAN, unlike the real metal; the moments lower that metal by about 40 meV per Y atom), hcp Ru, fcc Ir and black P (measured enthalpies usually start from red P or else from white P, which lies higher).", "No lower state came from starting with parallel or opposed spins."]}, "run_times": {"relaxation_and_ground_state": ["The learned potential PET-MAD, first guess at the structure, which DFT may not use (10 atoms): 12 s on 4 vCPUs (AMD EPYC).", "r²SCAN single point, 12 runs: from 9 s (10 atoms, 196 k-points, light settings) to 50 s (20 atoms, 98 k-points, spin-polarised, light settings) on 4 vCPUs (AMD EPYC), summing to 4.8 min.", "r²SCAN single point (20 atoms, 128 k-points, spin-polarised, light settings): 16 s on 16 vCPUs (AMD EPYC).", "r²SCAN relaxation (10 atoms, 256 k-points, 6 steps): 12 s on 16 vCPUs (AMD EPYC).", "r²SCAN single point with band energies (10 atoms, 294 k-points, bands at 144 k-points): 13 s on 16 vCPUs (AMD EPYC).", "r²SCAN single point with density of states (10 atoms, 147 k-points, 1,176-point k-mesh for the density of states): 17 s on 4 vCPUs (AMD EPYC).", "r²SCAN+SOC single point with density of states (10 atoms, 147 k-points, 1,176-point k-mesh for the density of states): 20 s on 16 vCPUs (AMD EPYC).", "Together these used 37 vCPU-minutes."]}}